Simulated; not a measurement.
{"formula": "CuTe2", "space_group": "Pnnm", "property": "Bader charges", "method": {"name": "r²SCAN+rVV10, with Bader's analysis of the density", "program": "our DFT code", "known_error": "In our tests on over 100 crystals, our DFT code's and VASP's mean charges of an element differed by 0.01 e in the median, and by about 0.3 e at most, in perchlorates, where our DFT code's match a calculation with all the electrons."}, "notes": ["A Bader charge is not an oxidation state: in a salt it's usually smaller, and in an alloy it also counts how the atoms share the space.", "Our own script averages the atoms' charges, and gives any maximum of the density on a bond between two like atoms of a non-metal or metalloid to those atoms.", "Electrons between the atoms, as in an electride, count as an atom's unless the density has a maximum there.", "The values leave out spin–orbit coupling."], "caution": "The crystal's structure or ground state is in some doubt; see the notes after the results.", "values": {"mean_charges_e": {"Cu": 0.28, "Te": -0.14}, "mean_basin_volumes_Å3": {"Cu": 13.6, "Te": 30.0}}, "structure": {"cell": {"a": 5.515, "b": 6.674, "c": 4.004}, "sites": [["Cu", "2a", 0, 0, 0], ["Te", "4g", 0.1977, 0.3734, 0]], "relaxed_in": "r²SCAN+rVV10", "starting_structure": "a calculated one from the Alexandria database"}, "ground_state": {"method": "r²SCAN+rVV10", "program": "our DFT code", "energy_above_hull_meV_per_atom": 24, "magnetic_order": "none"}, "notes_on_the_results": {"notes": ["The remaining notes are on the crystal's structure and ground state.", "Another structure of this formula, one built by analogy with a form of AuTe₂, in space group P2/c, lies 8 meV per atom below the crystal."]}, "run_times": {"this_property": ["Our DFT code, r²SCAN+rVV10 single point with Bader charges (6 atoms, 600 k-points): 32 s on 4 vCPUs (Intel Xeon)."]}}